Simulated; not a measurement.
{"material": "amorphous Al₀.₈Si₀.₂O₁.₆ on SiGe₃", "family": "amorphous insulators on silicon, germanium and other cubic channels", "design": {"channel": "SiGe3", "host": "Al", "guest": "Si", "share": 0.2, "nitrogen": 0}, "what": "one periodic stack of amorphous Al₀.₈Si₀.₂O₁.₆ and SiGe₃(001), with two interfaces", "formula": "Al44Ge64O104Si35", "method": "A stack is periodic, with two abrupt interfaces on SiGe₃(001), and has no native oxide, interlayer, hydrogen or fixed charge. The insulator has just enough extra anions to take the electrons of the faces' cut bonds. The channel is an unstrained, ordered cell of eight atoms, and not a random alloy. The insulator was melted and quenched between the faces by the learned potential PET-MAD, with every mass set to 25 u, under restraints that keep the channel whole, its back bonds free of anions, the anions apart and the film unpolarised. Then r²SCAN relaxed it for up to about eight steps at one k-point, with the channel's inner planes held, and lined up the two sides by the potentials at their atoms. The insulator's edges are medians over 6 cells of the glass alone, which PET-MAD quenched and r²SCAN relaxed. They are from PBE0 with 1/ε∞ of exact exchange, in one snapshot of PET-MAD's zero-point and 300 K vibrations. The channel's edges are HSE06's at r²SCAN's lattice, with the valence edge raised as spin–orbit coupling raises r²SCAN's. The code is our DFT code, but for the channel's lattice and spin–orbit shift and the glass's ε∞, which are VASP's.", "check_against_measurements": {"summary": "This method failed its check, against internal photoemission from one group on 12 channels and photoemission from seven groups on silicon. Between channels, a change in the insulator's conduction edge over the channel's valence edge was 0.68 eV off (root mean square), where 0.5 was allowed and predicting no change gives 0.70. A change of insulator was 0.69 eV off for electrons, against 0.64, and 0.87 for holes, against 0.92. Without silica, both were about twice as far off as predicting no change. Against internal photoemission, the conduction edges of insulators other than silica lay 0.5 eV too low on silicon, on average, and 0.5 eV too high on germanium. Barriers for holes were 0.7 eV too high on average, and Al₂O₃'s and HfO₂'s on silicon 0.9 to 2.3 eV too high. Nine of the alloy channels weren't compared, SiGe among them. The channel's gap, which the barrier for electrons subtracts, is unchecked, as are the density, the permittivity and the bonds.", "properties": {}}, "caveats": ["The potential feels no long-range field, and it sets where the ions near the interface end up, and so the interface's dipole. Melting eight pairs again in r²SCAN moved their mean barriers by up to 0.7 eV, and the standard errors leave that out.", "A stack has a gap if r²SCAN gives it over 0.3 eV at its one k-point. The others are averaged in, and the mean is unsound if they are the majority.", "By our own rule, a cell is partly crystallised if its cations' strongest Bragg peak is over half a perfect crystal's. Glassy ones have 0.15 to 0.4 of it, and some lie between.", "The hybrid's gaps of these glasses can miss those of real films by about 2 eV either way. Silica's is 9.9 eV against a measured 8.9 (Afanas'ev and Stesmans, 2000)."], "this_stack": {"electron_barrier_ev": 2.814, "hole_barrier_ev": 3.9, "r2scan_gap_at_one_k_point_ev": 0.809}, "mean_of_all_stacks": {"electron_barrier_ev": 2.854, "hole_barrier_ev": 3.862, "percent_with_a_gap": 100.0}, "partly_crystallised": false, "strongest_bragg_peak_of_the_cations": 0.26, "mean_atom_of_the_channel_faces": {"bonds_to_insulator_anions": 1.938, "bonds_to_insulator_cations": 0.0, "bonds_along_the_face": 0.0, "share_with_under_four_bonds": 0.062}, "largest_force_left_ev_angstrom": 0.021, "quench_ps": 13.8, "structure_from_learned_potential": {"lattice_angstrom": [[11.229, 0.0, 0.0], [0.0, 11.229, 0.0], [0.0, 0.0, 31.256]], "sites_fractional": [["Ge", 0.004, 0.9875, 0.4509], ["Ge", 0.2741, 0.2636, 0.4476], ["Ge", 0.9967, 0.472, 0.4413], ["Ge", 0.2996, 0.7811, 0.4531], ["Ge", 0.4963, 0.0026, 0.4435], ["Ge", 0.7827, 0.2585, 0.4402], ["Ge", 0.4926, 0.4706, 0.4528], ["Ge", 0.7854, 0.7821, 0.4576], ["Ge", 0.3732, 0.1256, 0.3992], ["Ge", 0.386, 0.6213, 0.4082], ["Ge", 0.9002, 0.1228, 0.3999], ["Ge", 0.8721, 0.6246, 0.4081], ["Si", 0.1385, 0.3692, 0.3996], ["Si", 0.1415, 0.8735, 0.4075], ["Si", 0.6335, 0.3774, 0.4036], ["Si", 0.6414, 0.8808, 0.4071], ["Si", 0.2472, 0.9984, 0.359], ["Si", 0.2549, 0.506, 0.3607], ["Si", 0.7565, 0.0025, 0.3605], ["Si", 0.749, 0.5045, 0.3604], ["Ge", 0.0114, 0.2548, 0.356], ["Ge", 0.0057, 0.7515, 0.363], ["Ge", 0.5064, 0.2536, 0.3591], ["Ge", 0.5093, 0.7545, 0.3627], ["Ge", 0.1264, 0.1236, 0.3144], ["Ge", 0.3736, 0.3764, 0.3144], ["Ge", 0.1264, 0.6236, 0.3144], ["Ge", 0.3736, 0.8764, 0.3144], ["Ge", 0.6264, 0.1236, 0.3144], ["Ge", 0.8736, 0.3764, 0.3144], ["Ge", 0.6264, 0.6236, 0.3144], ["Ge", 0.8736, 0.8764, 0.3144], ["Ge", 0.0014, 0.9986, 0.2684], ["Ge", 0.2486, 0.2514, 0.2684], ["Ge", 0.0014, 0.4986, 0.2684], ["Ge", 0.2486, 0.7514, 0.2684], ["Ge", 0.5014, 0.9986, 0.2684], ["Ge", 0.7486, 0.2514, 0.2684], ["Ge", 0.5014, 0.4986, 0.2684], ["Ge", 0.7486, 0.7514, 0.2684], ["Ge", 0.3736, 0.1236, 0.2235], ["Ge", 0.3736, 0.6236, 0.2235], ["Ge", 0.8736, 0.1236, 0.2235], ["Ge", 0.8736, 0.6236, 0.2235], ["Si", 0.1264, 0.3764, 0.2235], ["Si", 0.1264, 0.8764, 0.2235], ["Si", 0.6264, 0.3764, 0.2235], ["Si", 0.6264, 0.8764, 0.2235], ["Si", 0.2486, 0.9986, 0.1796], ["Si", 0.2486, 0.4986, 0.1796], ["Si", 0.7486, 0.9986, 0.1796], ["Si", 0.7486, 0.4986, 0.1796], ["Ge", 0.0014, 0.2514, 0.1796], ["Ge", 0.0014, 0.7514, 0.1796], ["Ge", 0.5014, 0.2514, 0.1796], ["Ge", 0.5014, 0.7514, 0.1796], ["Ge", 0.1264, 0.1236, 0.1347], ["Ge", 0.3736, 0.3764, 0.1347], ["Ge", 0.1264, 0.6236, 0.1347], ["Ge", 0.3736, 0.8764, 0.1347], ["Ge", 0.6264, 0.1236, 0.1347], ["Ge", 0.8736, 0.3764, 0.1347], ["Ge", 0.6264, 0.6236, 0.1347], ["Ge", 0.8736, 0.8764, 0.1347], ["Ge", 0.9981, 0.002, 0.0889], ["Ge", 0.2518, 0.2487, 0.087], ["Ge", 0.9923, 0.5054, 0.0904], ["Ge", 0.2492, 0.7548, 0.0877], ["Ge", 0.4997, 0.9981, 0.0868], ["Ge", 0.7471, 0.2567, 0.0908], ["Ge", 0.4975, 0.5005, 0.088], ["Ge", 0.7505, 0.7533, 0.0872], ["Ge", 0.371, 0.1169, 0.0395], ["Ge", 0.3745, 0.6272, 0.0415], ["Ge", 0.8678, 0.1311, 0.0462], ["Ge", 0.8711, 0.6238, 0.0414], ["Si", 0.1234, 0.3886, 0.0492], ["Si", 0.1231, 0.8833, 0.0447], ["Si", 0.6284, 0.3783, 0.0459], ["Si", 0.6369, 0.8857, 0.0414], ["Si", 0.2496, 0.9829, 0.9959], ["Si", 0.2127, 0.5287, 0.0043], ["Si", 0.7366, 0.0342, 0.9981], ["Si", 0.7314, 0.5103, 0.9997], ["Ge", 0.0071, 0.2558, 0.0072], ["Ge", 0.0128, 0.7449, 0.9995], ["Ge", 0.5244, 0.2347, 0.0017], ["Ge", 0.5376, 0.731, 0.9994], ["Si", 0.2627, 0.8554, 0.8482], ["O", 0.3901, 0.1562, 0.7337], ["Al", 0.5338, 0.1269, 0.8334], ["O", 0.098, 0.6, 0.5525], ["O", 0.9535, 0.2607, 0.747], ["Si", 0.0986, 0.4636, 0.5727], ["O", 0.2054, 0.1997, 0.491], ["O", 0.8289, 0.3488, 0.6825], ["O", 0.3307, 0.8675, 0.9829], ["Al", 0.2993, 0.3553, 0.7679], ["O", 0.0148, 0.72, 0.6507], ["Al", 0.5131, 0.2468, 0.6027], ["Al", 0.2216, 0.3546, 0.8486], ["O", 0.9911, 0.3845, 0.5542], ["Al", 0.7489, 0.2146, 0.871], ["Al", 0.6307, 0.6072, 0.6442], ["O", 0.14, 0.3201, 0.64], ["Al", 0.9051, 0.9143, 0.9232], ["Si", 0.0109, 0.4981, 0.8509], ["O", 0.1081, 0.7842, 0.7325], ["Al", 0.8558, 0.8862, 0.7692], ["O", 0.0187, 0.9999, 0.8948], ["Al", 0.3467, 0.6463, 0.6459], ["O", 0.1118, 0.8373, 0.5712], ["Al", 0.7117, 0.2435, 0.6806], ["O", 0.8337, 0.4571, 0.7598], ["O", 0.9709, 0.7944, 0.9492], ["O", 0.8675, 0.9401, 0.5561], ["O", 0.5253, 0.1333, 0.5664], ["Al", 0.9481, 0.2446, 0.8338], ["O", 0.5876, 0.8649, 0.842], ["O", 0.736, 0.9268, 0.7221], ["O", 0.0207, 0.4693, 0.7094], ["Al", 0.5875, 0.9698, 0.7094], ["O", 0.8962, 0.2095, 0.8855], ["O", 0.3742, 0.5038, 0.6244], ["O", 0.1514, 0.768, 0.847], ["O", 0.6149, 0.4644, 0.7963], ["O", 0.7233, 0.1572, 0.4757], ["O", 0.26, 0.7228, 0.6069], ["O", 0.2739, 0.2472, 0.8082], ["O", 0.3498, 0.6396, 0.9191], ["Si", 0.2554, 0.1711, 0.7141], ["O", 0.3841, 0.3624, 0.4677], ["O", 0.7709, 0.9634, 0.8053], ["O", 0.6414, 0.3318, 0.7293], ["O", 0.6453, 0.9841, 0.5313], ["Al", 0.8542, 0.3778, 0.5277], ["Si", 0.2157, 0.21, 0.6236], ["O", 0.783, 0.515, 0.5258], ["O", 0.8864, 0.7386, 0.7439], ["O", 0.2059, 0.9881, 0.8355], ["Al", 0.541, 0.8397, 0.6159], ["O", 0.6595, 0.5584, 0.5889], ["O", 0.4415, 0.8713, 0.573], ["O", 0.5716, 0.2218, 0.7918], ["O", 0.2945, 0.9877, 0.5377], ["O", 0.7372, 0.6664, 0.8058], ["Al", 0.3513, 0.617, 0.8053], ["O", 0.4354, 0.183, 0.8715], ["O", 0.5753, 0.582, 0.6996], ["Al", 0.9981, 0.8798, 0.5361], ["Si", 0.5191, 0.2294, 0.7414], ["O", 0.3283, 0.8794, 0.8923], ["O", 0.251, 0.7457, 0.5069], ["Al", 0.4818, 0.8867, 0.8016], ["O", 0.4966, 0.0905, 0.4912], ["Si", 0.7376, 0.8884, 0.549], ["Al", 0.4749, 0.3088, 0.9016], ["O", 0.1621, 0.1463, 0.5824], ["Si", 0.3567, 0.4083, 0.5886], ["Al", 0.8553, 0.6104, 0.7776], ["O", 0.0056, 0.1125, 0.8112], ["O", 0.8258, 0.994, 0.9617], ["O", 0.6446, 0.5698, 0.8881], ["O", 0.4778, 0.3082, 0.9561], ["O", 0.2344, 0.4152, 0.5613], ["O", 0.6632, 0.0812, 0.8628], ["Al", 0.2974, 0.1238, 0.8424], ["Si", 0.9143, 0.3813, 0.7213], ["O", 0.7951, 0.2708, 0.8187], ["O", 0.517, 0.7635, 0.9407], ["O", 0.5466, 0.9313, 0.6592], ["O", 0.0882, 0.5237, 0.6202], ["Al", 0.6258, 0.4509, 0.5455], ["O", 0.502, 0.6972, 0.6344], ["O", 0.1915, 0.0478, 0.956], ["Al", 0.4931, 0.7153, 0.7212], ["O", 0.352, 0.2696, 0.6105], ["Si", 0.8362, 0.9956, 0.6935], ["Al", 0.0883, 0.7359, 0.7948], ["Al", 0.4568, 0.0039, 0.5403], ["O", 0.6077, 0.277, 0.6421], ["O", 0.0411, 0.2318, 0.9554], ["O", 0.933, 0.0017, 0.7342], ["Al", 0.2632, 0.5088, 0.9138], ["O", 0.0501, 0.3663, 0.8301], ["Al", 0.2267, 0.6858, 0.7218], ["Al", 0.7712, 0.6414, 0.5574], ["O", 0.7829, 0.4489, 0.9573], ["O", 0.8012, 0.1137, 0.6706], ["O", 0.555, 0.5163, 0.5004], ["O", 0.253, 0.128, 0.6641], ["Al", 0.043, 0.9787, 0.8385], ["O", 0.5232, 0.8592, 0.7471], ["O", 0.6881, 0.8233, 0.592], ["O", 0.6328, 0.6088, 0.985], ["Al", 0.7123, 0.3491, 0.7814], ["O", 0.2302, 0.5701, 0.6844], ["Al", 0.5073, 0.643, 0.9011], ["Al", 0.097, 0.6903, 0.6028], ["Al", 0.6221, 0.5918, 0.8294], ["Al", 0.5449, 0.4842, 0.7435], ["O", 0.1369, 0.5054, 0.879], ["Al", 0.0197, 0.1231, 0.7544], ["O", 0.6342, 0.1267, 0.9824], ["O", 0.9984, 0.7721, 0.495], ["O", 0.2191, 0.6536, 0.7765], ["O", 0.3562, 0.8, 0.8131], ["O", 0.7085, 0.3041, 0.5399], ["O", 0.883, 0.4837, 0.8737], ["O", 0.2468, 0.4495, 0.9639], ["Al", 0.1086, 0.6688, 0.5039], ["O", 0.1623, 0.0908, 0.7396], ["O", 0.7586, 0.6785, 0.6585], ["O", 0.3565, 0.7406, 0.6962], ["O", 0.8968, 0.8888, 0.6657], ["O", 0.7962, 0.8846, 0.8853], ["O", 0.2894, 0.4647, 0.8085], ["Al", 0.3593, 0.7951, 0.9357], ["O", 0.4154, 0.8804, 0.4673], ["O", 0.4896, 0.3796, 0.5678], ["O", 0.1063, 0.5476, 0.4699], ["O", 0.2207, 0.3132, 0.7216], ["O", 0.5993, 0.128, 0.715], ["Si", 0.7097, 0.9369, 0.8501], ["Al", 0.7497, 0.4576, 0.9031], ["O", 0.4264, 0.0302, 0.8138], ["Al", 0.9843, 0.781, 0.7001], ["O", 0.1274, 0.636, 0.987], ["O", 0.1874, 0.2004, 0.879], ["O", 0.8968, 0.7039, 0.5807], ["O", 0.4588, 0.6137, 0.7634], ["O", 0.8591, 0.9226, 0.4581], ["Al", 0.1309, 0.4527, 0.6704], ["Al", 0.2765, 0.8358, 0.5629], ["O", 0.3495, 0.4007, 0.8864], ["O", 0.8938, 0.3565, 0.4711], ["O", 0.6484, 0.3276, 0.8894], ["O", 0.0567, 0.0099, 0.5062], ["Al", 0.8615, 0.7588, 0.6313], ["O", 0.9887, 0.8655, 0.8038], ["O", 0.7405, 0.7657, 0.5158], ["Al", 0.1808, 0.0945, 0.5304], ["Al", 0.1007, 0.127, 0.9192], ["Al", 0.636, 0.1489, 0.5218], ["O", 0.4716, 0.6257, 0.8459], ["O", 0.4413, 0.3654, 0.7438], ["O", 0.993, 0.6015, 0.8118]]}, "structure_after_r2scan": {"lattice_angstrom": [[11.229, 0.0, 0.0], [0.0, 11.229, 0.0], [0.0, 0.0, 31.256]], "sites_fractional": [["Ge", 0.9945, 0.9867, 0.4494], ["Ge", 0.2642, 0.2607, 0.4468], ["Ge", 0.9869, 0.4677, 0.4403], ["Ge", 0.2916, 0.7798, 0.4525], ["Ge", 0.4871, 0.9977, 0.4422], ["Ge", 0.7706, 0.2554, 0.4394], ["Ge", 0.4814, 0.4678, 0.4516], ["Ge", 0.7793, 0.7791, 0.4549], ["Ge", 0.3662, 0.1236, 0.3989], ["Ge", 0.3782, 0.62, 0.4083], ["Ge", 0.8921, 0.1238, 0.3996], ["Ge", 0.8663, 0.6217, 0.4075], ["Si", 0.1312, 0.3677, 0.3996], ["Si", 0.1358, 0.8743, 0.4076], ["Si", 0.6249, 0.3763, 0.4036], ["Si", 0.6356, 0.8794, 0.4068], ["Si", 0.2436, 0.996, 0.3581], ["Si", 0.2507, 0.5034, 0.3602], ["Si", 0.753, 0.9998, 0.3598], ["Si", 0.7446, 0.5012, 0.3599], ["Ge", 0.008, 0.2519, 0.3555], ["Ge", 0.0029, 0.7493, 0.3626], ["Ge", 0.5024, 0.2506, 0.3586], ["Ge", 0.505, 0.7522, 0.3622], ["Ge", 0.1264, 0.1236, 0.3144], ["Ge", 0.3736, 0.3764, 0.3144], ["Ge", 0.1264, 0.6236, 0.3144], ["Ge", 0.3736, 0.8764, 0.3144], ["Ge", 0.6264, 0.1236, 0.3144], ["Ge", 0.8736, 0.3764, 0.3144], ["Ge", 0.6264, 0.6236, 0.3144], ["Ge", 0.8736, 0.8764, 0.3144], ["Ge", 0.0014, 0.9986, 0.2684], ["Ge", 0.2486, 0.2514, 0.2684], ["Ge", 0.0014, 0.4986, 0.2684], ["Ge", 0.2486, 0.7514, 0.2684], ["Ge", 0.5014, 0.9986, 0.2684], ["Ge", 0.7486, 0.2514, 0.2684], ["Ge", 0.5014, 0.4986, 0.2684], ["Ge", 0.7486, 0.7514, 0.2684], ["Ge", 0.3736, 0.1236, 0.2235], ["Ge", 0.3736, 0.6236, 0.2235], ["Ge", 0.8736, 0.1236, 0.2235], ["Ge", 0.8736, 0.6236, 0.2235], ["Si", 0.1264, 0.3764, 0.2235], ["Si", 0.1264, 0.8764, 0.2235], ["Si", 0.6264, 0.3764, 0.2235], ["Si", 0.6264, 0.8764, 0.2235], ["Si", 0.2486, 0.9986, 0.1796], ["Si", 0.2486, 0.4986, 0.1796], ["Si", 0.7486, 0.9986, 0.1796], ["Si", 0.7486, 0.4986, 0.1796], ["Ge", 0.0014, 0.2514, 0.1796], ["Ge", 0.0014, 0.7514, 0.1796], ["Ge", 0.5014, 0.2514, 0.1796], ["Ge", 0.5014, 0.7514, 0.1796], ["Ge", 0.1264, 0.1236, 0.1347], ["Ge", 0.3736, 0.3764, 0.1347], ["Ge", 0.1264, 0.6236, 0.1347], ["Ge", 0.3736, 0.8764, 0.1347], ["Ge", 0.6264, 0.1236, 0.1347], ["Ge", 0.8736, 0.3764, 0.1347], ["Ge", 0.6264, 0.6236, 0.1347], ["Ge", 0.8736, 0.8764, 0.1347], ["Ge", 0.9981, 0.0016, 0.0896], ["Ge", 0.2522, 0.2465, 0.0872], ["Ge", 0.9927, 0.5037, 0.0906], ["Ge", 0.2487, 0.754, 0.0876], ["Ge", 0.498, 0.998, 0.0863], ["Ge", 0.7479, 0.2551, 0.091], ["Ge", 0.4973, 0.5001, 0.0881], ["Ge", 0.75, 0.7519, 0.0872], ["Ge", 0.3664, 0.1141, 0.0377], ["Ge", 0.3716, 0.6247, 0.0407], ["Ge", 0.8665, 0.1272, 0.046], ["Ge", 0.8687, 0.6193, 0.0411], ["Si", 0.1236, 0.3856, 0.0493], ["Si", 0.1186, 0.8801, 0.0448], ["Si", 0.6257, 0.3742, 0.046], ["Si", 0.6342, 0.8828, 0.0407], ["Si", 0.2398, 0.9789, 0.995], ["Si", 0.21, 0.5256, 0.004], ["Si", 0.7347, 0.0309, 0.998], ["Si", 0.7267, 0.5057, 0.0], ["Ge", 0.0046, 0.2536, 0.0068], ["Ge", 0.0097, 0.7413, 0.0], ["Ge", 0.5225, 0.2318, 0.0016], ["Ge", 0.534, 0.7273, 0.9993], ["Si", 0.2548, 0.8444, 0.8473], ["O", 0.3833, 0.1438, 0.7318], ["Al", 0.5252, 0.1176, 0.8328], ["O", 0.0856, 0.5956, 0.5503], ["O", 0.947, 0.2497, 0.7468], ["Si", 0.0852, 0.4587, 0.5694], ["O", 0.1932, 0.1951, 0.4897], ["O", 0.8184, 0.3322, 0.6825], ["O", 0.3202, 0.864, 0.9814], ["Al", 0.2887, 0.3445, 0.7677], ["O", 0.0015, 0.7078, 0.649], ["Al", 0.5003, 0.2401, 0.6009], ["Al", 0.2137, 0.3432, 0.8483], ["O", 0.9774, 0.3789, 0.5519], ["Al", 0.7445, 0.2049, 0.8698], ["Al", 0.6155, 0.6, 0.6423], ["O", 0.1277, 0.3111, 0.64], ["Al", 0.8964, 0.9059, 0.9226], ["Si", 0.0022, 0.4867, 0.85], ["O", 0.0941, 0.7681, 0.7313], ["Al", 0.8484, 0.8754, 0.7683], ["O", 0.0097, 0.9893, 0.8934], ["Al", 0.3327, 0.6401, 0.6439], ["O", 0.0965, 0.8314, 0.5695], ["Al", 0.6993, 0.2295, 0.6791], ["O", 0.824, 0.445, 0.759], ["O", 0.9643, 0.7885, 0.9496], ["O", 0.8511, 0.9339, 0.5534], ["O", 0.511, 0.1261, 0.5648], ["Al", 0.9408, 0.2339, 0.83], ["O", 0.5795, 0.8571, 0.84], ["O", 0.7256, 0.9174, 0.7216], ["O", 0.0074, 0.4593, 0.7073], ["Al", 0.5777, 0.9606, 0.7078], ["O", 0.8934, 0.1973, 0.8824], ["O", 0.3606, 0.4996, 0.6212], ["O", 0.1445, 0.7554, 0.8461], ["O", 0.6045, 0.454, 0.7951], ["O", 0.7122, 0.1525, 0.4747], ["O", 0.2454, 0.7177, 0.6054], ["O", 0.2669, 0.2362, 0.808], ["O", 0.341, 0.6305, 0.9183], ["Si", 0.2477, 0.1591, 0.713], ["O", 0.3752, 0.3578, 0.4672], ["O", 0.7666, 0.9534, 0.8049], ["O", 0.6295, 0.3236, 0.7281], ["O", 0.6288, 0.9771, 0.5287], ["Al", 0.8392, 0.3735, 0.5262], ["Si", 0.2047, 0.2031, 0.6227], ["O", 0.7683, 0.5104, 0.5246], ["O", 0.8733, 0.7269, 0.7431], ["O", 0.1977, 0.9773, 0.835], ["Al", 0.5272, 0.8332, 0.6137], ["O", 0.6433, 0.5526, 0.5873], ["O", 0.4264, 0.8662, 0.5716], ["O", 0.5631, 0.2116, 0.7907], ["O", 0.2806, 0.9816, 0.5353], ["O", 0.7292, 0.6535, 0.8064], ["Al", 0.3428, 0.606, 0.8043], ["O", 0.4281, 0.1731, 0.8715], ["O", 0.5613, 0.5714, 0.6974], ["Al", 0.9837, 0.876, 0.5343], ["Si", 0.5096, 0.2204, 0.7403], ["O", 0.3205, 0.8676, 0.8915], ["O", 0.2396, 0.7423, 0.506], ["Al", 0.4723, 0.878, 0.7999], ["O", 0.4824, 0.0886, 0.4893], ["Si", 0.7218, 0.8813, 0.5457], ["Al", 0.4684, 0.2999, 0.901], ["O", 0.1513, 0.1392, 0.5815], ["Si", 0.3432, 0.402, 0.5862], ["Al", 0.8453, 0.5983, 0.7771], ["O", 0.9997, 0.1007, 0.809], ["O", 0.8211, 0.9913, 0.9605], ["O", 0.6337, 0.5593, 0.8878], ["O", 0.4763, 0.3039, 0.9554], ["O", 0.2207, 0.4082, 0.5589], ["O", 0.6564, 0.0724, 0.8615], ["Al", 0.2888, 0.1131, 0.8423], ["Si", 0.9042, 0.3688, 0.7206], ["O", 0.7867, 0.2605, 0.8171], ["O", 0.5081, 0.7538, 0.9404], ["O", 0.5397, 0.9239, 0.6571], ["O", 0.0741, 0.5156, 0.6173], ["Al", 0.6116, 0.4459, 0.5438], ["O", 0.4882, 0.6919, 0.6333], ["O", 0.1757, 0.0434, 0.9561], ["Al", 0.481, 0.7051, 0.7196], ["O", 0.3391, 0.2649, 0.6093], ["Si", 0.8256, 0.9836, 0.6921], ["Al", 0.0805, 0.7237, 0.794], ["Al", 0.4432, 0.9971, 0.5378], ["O", 0.5947, 0.2661, 0.641], ["O", 0.0292, 0.2287, 0.9542], ["O", 0.9238, 0.9902, 0.7324], ["Al", 0.2549, 0.4994, 0.9129], ["O", 0.042, 0.3564, 0.8286], ["Al", 0.2149, 0.6731, 0.7205], ["Al", 0.7537, 0.638, 0.5556], ["O", 0.7757, 0.444, 0.9571], ["O", 0.7896, 0.1002, 0.6684], ["O", 0.54, 0.5147, 0.4998], ["O", 0.245, 0.12, 0.6626], ["Al", 0.035, 0.9683, 0.8373], ["O", 0.5117, 0.8501, 0.745], ["O", 0.6708, 0.8115, 0.5877], ["O", 0.6286, 0.605, 0.9859], ["Al", 0.7005, 0.3376, 0.7803], ["O", 0.2162, 0.5606, 0.6819], ["Al", 0.4974, 0.6349, 0.9002], ["Al", 0.0836, 0.6842, 0.6005], ["Al", 0.6119, 0.5798, 0.8287], ["Al", 0.5347, 0.4738, 0.7419], ["O", 0.1275, 0.494, 0.8785], ["Al", 0.013, 0.1105, 0.7523], ["O", 0.6323, 0.1239, 0.9826], ["O", 0.9856, 0.7682, 0.4933], ["O", 0.2113, 0.6428, 0.7753], ["O", 0.3477, 0.7908, 0.8117], ["O", 0.6931, 0.2994, 0.538], ["O", 0.8746, 0.4732, 0.8731], ["O", 0.2386, 0.4443, 0.9635], ["Al", 0.0972, 0.6662, 0.5019], ["O", 0.1548, 0.0753, 0.7374], ["O", 0.7446, 0.6696, 0.6566], ["O", 0.3438, 0.7295, 0.6952], ["O", 0.884, 0.8755, 0.6645], ["O", 0.7857, 0.8748, 0.8853], ["O", 0.2806, 0.4543, 0.8082], ["Al", 0.3503, 0.7858, 0.9357], ["O", 0.4104, 0.8749, 0.4679], ["O", 0.4763, 0.3721, 0.566], ["O", 0.0974, 0.5434, 0.4688], ["O", 0.2106, 0.2986, 0.7221], ["O", 0.5923, 0.1191, 0.7141], ["Si", 0.7019, 0.9278, 0.8492], ["Al", 0.7413, 0.4497, 0.9029], ["O", 0.4176, 0.0211, 0.8132], ["Al", 0.9708, 0.766, 0.6988], ["O", 0.1267, 0.635, 0.9874], ["O", 0.1782, 0.191, 0.8783], ["O", 0.8819, 0.6972, 0.5786], ["O", 0.4504, 0.604, 0.7624], ["O", 0.8503, 0.9208, 0.4558], ["Al", 0.1143, 0.4471, 0.6672], ["Al", 0.2622, 0.8306, 0.5612], ["O", 0.3409, 0.3898, 0.8861], ["O", 0.8814, 0.3536, 0.47], ["O", 0.6441, 0.3177, 0.8888], ["O", 0.0433, 0.0067, 0.5053], ["Al", 0.85, 0.7468, 0.6297], ["O", 0.9822, 0.8542, 0.8025], ["O", 0.7282, 0.76, 0.5122], ["Al", 0.1684, 0.0898, 0.529], ["Al", 0.0858, 0.1213, 0.9178], ["Al", 0.6201, 0.1442, 0.5197], ["O", 0.4622, 0.6161, 0.845], ["O", 0.4301, 0.3551, 0.7434], ["O", 0.9842, 0.5899, 0.8107]]}, "definitions": "The barrier for holes is the channel's valence edge less the insulator's, and that for electrons is the insulator's conduction edge less the channel's. By our own rule, the glass's valence edge passes over one filled level for every 20 anions, which in oxides usually puts it 0.2 to 0.7 eV under the highest, and with nitrogen can put it further. Its conduction edge passes over up to as many empty levels that are spread over fewer than ten atoms.", "run_times": ["r²SCAN and HSE06 on the channel's crystal in our DFT code (8 atoms): 227 s on 16 vCPUs (AMD EPYC).", "melt, quench and vibrations of the glass with PET-MAD, 6 runs (117 atoms): 1,820 to 1,961 s each on 4 vCPUs (AMD EPYC).", "r²SCAN relaxation of the glass in our DFT code, 6 runs (117 atoms): 81 to 266 s each on 16 vCPUs (AMD EPYC).", "levels of the glass in our DFT code, once with HSE06 and twice with dielectric-dependent PBE0, 6 runs (117 atoms): 115 to 319 s each on 16 vCPUs (AMD EPYC).", "melt and quench of the insulator on the channel with PET-MAD, 10 runs (247 atoms): 513 to 1,923 s each on 16 vCPUs (AMD EPYC, Intel Xeon).", "r²SCAN relaxation of the stack in our DFT code, 10 runs (247 atoms): 156 to 688 s each on 16 vCPUs (AMD EPYC, Intel Xeon)."]}